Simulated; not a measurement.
{"formula": "Cu2MnCl5", "space_group": "Cm", "property": "band gap", "method": {"name": "HSE06, without phonons or spin–orbit coupling", "program": "dft", "known_error": "In our tests HSE06 left no gap in two magnets that are measured to have one of about 1 eV or more."}, "notes": ["The calculation keeps the crystal's symmetry, so it could miss a gap that needs orbitals or charges to order, or atoms to pair.", "The remaining notes are on the crystal's structure and ground state.", "r²SCAN binds monovalent Cu in halides too weakly against divalent Cu and the metal, by 0.3 to 0.5 eV for each Cu atom in our tests against measurement. So it makes the real CuCl, CuBr and CuI unstable, and halides with less Cu too stable.", "r²SCAN+U+rVV10 can choose the wrong magnetic order, or give one to a crystal that really has none."], "caution": "The crystal's structure or ground state is in some doubt; see the notes after the results.", "values": {"band_gap_eV": 0.0, "sizes_of_the_largest_moments_within_atomic_spheres_μB": {"Mn": 4.35, "Cu": 0.35, "Cl": 0.11}}, "structure": {"cell": {"a": 10.159, "b": 7.816, "c": 5.901, "beta": 128.69}, "sites": [["Cu", "4b", 0, 0.2256, 0], ["Mn", "2a", 0.2031, 0, 0.613], ["Cl", "2a", 0.1726, 0, 0.9808], ["Cl", "2a", 0.517, 0, 0.8745], ["Cl", "2a", 0.9139, 0, 0.1437], ["Cl", "4b", 0.2287, 0.2919, 0.5105]], "relaxed_in": "r²SCAN+U+rVV10 (U = 1.7 eV on Mn)", "starting_structure": "a calculated one from the Alexandria database"}, "ground_state": {"method": "r²SCAN+U+rVV10", "program": "dft", "energy_above_hull_meV_per_atom": 104, "band_gap_eV": 0.0, "magnetic_order": "antiferromagnetic", "kind_of_order_is_decided_in_this_method": false}, "notes_on_the_results": {"notes": ["The bands touch, cross or nearly do, so any gap is under 0.05 eV.", "The band edges aren't followed once the gap has closed, so how far the bands overlap or have crossed is unknown.", "The remaining notes are on the crystal's structure and ground state.", "The crystal's relaxation moved far from the starting structure.", "The magnetic order is undecided, since the lowest states are too close to rank with confidence.", "The crystal comes out as a metal with its U, which suits insulators: a U favours moments, and an order of charges or orbitals that would open a gap can be missed."]}, "run_times": {"this_property": ["HSE06 single point with band energies (16 atoms, 48 k-points, bands at 7 k-points, spin-polarised): 2.1 min on 16 vCPUs (Intel Xeon).", "HSE06 single point with band energies (16 atoms, 48 k-points, bands at 7 k-points, spin-polarised): 85 s on 32 vCPUs (Intel Xeon).", "PBEsol+U single point, 2 runs (16 atoms, 9 k-points, spin-polarised): 10 to 12 s each on 4 vCPUs (Intel Xeon).", "PBEsol+U search for the lowest filling of the orbitals (16 atoms, 9 k-points, spin-polarised, light settings): 39 s on 4 vCPUs (Intel Xeon).", "Together these used 82 vCPU-minutes."]}}